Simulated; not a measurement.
{"formula": "TiIBr2", "space_group": "Amm2", "property": "refractive index and optical absorption", "method": {"name": "r²SCAN+U+rVV10 by independent particles, moved to HSE06's gap, without excitons, local fields, phonons or spin–orbit coupling", "program": "dft", "known_error": "We have no test on magnets, and in our tests on 54 other crystals with direct gaps over 1.2 eV, it missed the refractive index measured below the gap by 3% on average."}, "notes": ["In a magnet one shift for all transitions is crude, and those within an ion's own shell, which colour many such crystals, are missing. Local fields would lower the index and the absorption most for light polarised perpendicular to its chains. If p, d or f levels of I form a band edge, spin–orbit coupling mixes them, which can brighten a weak or forbidden transition, though not one that parity forbids.", "HSE06 can hold up moments and open a false gap in a compound that is really a metal, as many with one d electron or a mixed valence are.", "The onsets share the error of HSE06's gap. In our tests on 44 magnetic insulators of 3d metals, HSE06 missed the measured gap, mostly an edge of absorption, by 0.7 eV on average, and was usually too wide.", "The remaining notes are on the crystal's structure and ground state.", "In our tests on five chlorides and bromides, the gap in r²SCAN with a U was up to 1.5 eV too narrow.", "r²SCAN+U+rVV10 can choose the wrong magnetic order, or give one to a crystal that really has none.", "A U can give moments to a compound with one d electron that really has none, as it does the metal SrVO₃, and VO₂, whose ions really pair."], "structure": {"cell": {"a": 6.319, "b": 12.091, "c": 6.739}, "sites": [["Ti", "4c", 0.2545, 0, 0], ["I", "4d", 0, 0.1627, 0.1741], ["Br", "2a", 0, 0, 0.6981], ["Br", "2b", 0.5, 0, 0.3067], ["Br", "4e", 0.5, 0.1478, 0.8402]], "relaxed_in": "r²SCAN+U+rVV10 (U = 1.4 eV on Ti)", "starting_structure": "a calculated one from the Open Quantum Materials Database"}, "values": {"refractive_index_at_long_wavelengths": 2.16, "electronic_permittivity": 4.67, "refractive_index_at_589_nm": 2.33, "refractive_index_at_589_nm_by_polarisation": {"along a": 2.45, "along b": 2.31, "along c": 2.21}, "birefringence_at_long_wavelengths": 0.181, "birefringence_at_589_nm": 0.246, "abbe_number": null, "onset_of_direct_absorption_at_1_per_μm_eV": 2.35, "onset_above_band_gap_eV": 0.03, "onset_of_direct_absorption_at_10_per_μm_eV": 2.92, "direct_absorption_at_589_nm_per_μm": 0, "efficiency_of_an_ideal_solar_cell_0.5_μm_thick_by_direct_absorption_percent": 13.1}, "ground_state": {"method": "r²SCAN+U+rVV10", "program": "dft", "energy_above_hull_meV_per_atom": 25, "magnetic_order": "antiferromagnetic"}, "notes_on_the_results": {"notes": ["Every transition is moved up by 0.81 eV, which makes the least direct gap 2.32 eV, as in HSE06. That is also its band gap.", "The transition across r²SCAN+U+rVV10's least direct gap is weak: its Kane energy 2|p|²/m is 0.03 eV, as a mean over polarisations (0.01 along a, 0.06 along b and 0.03 along c). Several states lie at each end, and the Kane energy is summed over those at one end. The first transition at that point whose mean Kane energy is 1 eV or more lies 1.21 eV higher.", "The polarisations' onsets lie close together: their spread, from where one reaches 1 per μm to where all do, is 0.04 eV.", "Up to 9 eV, the mean ε₂, smoothed by 0.1 eV, has 5 peaks, of which the lowest in energy and the most prominent are 1.8 at 3.0 eV, 4.9 at 4.1 eV, 4.6 at 4.9 eV and 4.4 at 5.5 eV.", "The mean index rises by 0.1309 from 656 to 486 nm, for an Abbe number of 10.2, which doesn't count, since the crystal absorbs at or near those wavelengths.", "Sunlight (AM1.5G) offers 8.6 mA/cm² above the band gap of 2.32 eV, of which a film 500 nm thick on a mirror, with no reflection at its front, absorbs 7.0. With only the radiative loss of a perfect absorber with that gap, a film's efficiency would be 13.1%."]}, "run_times": {"this_property": ["HSE06 single point with band energies (16 atoms, 18 k-points, bands at 8 k-points, spin-polarised): 40 s on 16 vCPUs (AMD EPYC).", "r²SCAN+U+rVV10 single point with independent-particle optics (16 atoms, 128 k-points, 195 bands, k·p interpolation between the k-points, spin-polarised): 80 s on 16 vCPUs (AMD EPYC).", "r²SCAN+U+rVV10 single point with independent-particle optics (16 atoms, 128 k-points, 1 k-point for the optics, 52 empty bands, spin-polarised): 70 s on 16 vCPUs (AMD EPYC).", "Together these used 51 vCPU-minutes."]}}